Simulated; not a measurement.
{"formula": "NaPrO2", "space_group": "I4_1/amd", "property": "point defect", "of": {"defect": "C on O's site"}, "method": {"name": "HSE06 supercell at one k-point, with the atoms held where r²SCAN left them after a search in PBEsol, and corrected for its size", "program": "VASP 6.6.1, with our DFT code for the band gap and the permittivities, and pydefect 0.10.1 for the correction"}, "notes": ["Charges from +4 to −2 were calculated, in a supercell of 64 atoms whose images lie 9.6 Å apart. There, at one mean-value k-point, away from Γ, VASP relaxed 26 defect structures with PBEsol, and then, with r²SCAN, the best at each charge that the defect held. A relaxation stops, often at its first step in the second functional, once it is predicted to gain under 4 meV more in the first or 8 meV in the second, and that gain is counted. One that runs out of steps may have up to 50 meV left. The size correction (after Kumagai and Oba) uses a static permittivity of 14 to 27 by axis.", "A real Pr ion may take a hole itself, and turn tetravalent, so a state or level that has holes on other atoms may not be real.", "The remaining notes are on the crystal's structure and ground state.", "Pr is calculated as trivalent, with its 4f electrons held in the core, so their moment and levels are left out. Its PAW file is pslibrary's, regenerated with an added f projector that was set by agreement with VASP.", "Pr's filled 4f level can really lie above the anions' bands, and narrow the gap greatly.", "The gap in r²SCAN is usually too narrow, unless a real 4f level lies inside it."], "caution": "Some of these results are doubtful; see the notes after them.", "structure": {"origin_choice": 2, "cell": {"a": 4.784, "c": 11.135}, "sites": [["Na", "4a", 0, 0.75, 0.125], ["Pr", "4b", 0, 0.25, 0.375], ["O", "8e", 0, 0.25, 0.156]], "relaxed_in": "r²SCAN", "starting_structure": "a calculated one from the Materials Project"}, "values": {"host_band_gap_eV": 4.74, "stable_charges": [4, 0, -1, -2], "further_charges_may_be_stable": true, "transition_levels": [{"charges": "+4/0", "above_valence_band_eV": 2.55, "below_conduction_band_eV": 2.19}, {"charges": "0/-1", "above_valence_band_eV": 2.88, "below_conduction_band_eV": 1.86}, {"charges": "-1/-2", "above_valence_band_eV": 3.78, "below_conduction_band_eV": 0.96}]}, "ground_state": {"method": "r²SCAN", "program": "our DFT code", "energy_above_hull_meV_per_atom": 0, "magnetic_order_without_4f_moments": "none"}, "notes_on_the_results": {"notes": ["VASP then ran HSE06 on eight of the defect's structures and on the perfect cell, with the atoms held. Those are the states that were stable in r²SCAN or might become so, and the hybrid hasn't tested any other charge. The valence-band top is the perfect cell's highest level, moved by r²SCAN's step from its k-point to the true top, and the gap of 4.7 eV is HSE06's by our DFT code. The 4f electrons of Pr are held in the core, so any band edge, level or trapping that they would bring is left out.", "As the Fermi level rises through the gap, the defect's charge goes from +4 to 0, then −1, then −2. (+4/0) lies 2.55 eV above the valence-band top and 2.19 eV below the conduction-band bottom. It takes more than one electron at once (negative U), and there the charge +3 lies 0.43 eV higher, +2 lies 0.52 eV higher and +1 lies 0.28 eV higher. (0/−1) lies 2.88 eV above the valence-band top and 1.86 eV below the conduction-band bottom. (−1/−2) lies 3.78 eV above the valence-band top and 0.96 eV below the conduction-band bottom.", "Counting from the valence-band top, the study from r²SCAN's energies, in the same gap, has (+4/0) at 2.37 eV; (0/−1) at 2.85 eV; (−1/−2) at 3.88 eV.", "At a charge of −2, it has 3 Pr at 2.35 to 2.39 Å and 3 Na at 2.46 to 2.85 Å, where O had 2 Na at 2.42 Å and 3 Pr at 2.42 Å. At a charge of −1, with one unpaired electron and 58% of the atoms' spin on one C, it has 3 Pr at 2.38 to 2.56 Å and 3 Na at 2.48 to 2.77 Å, where O had 2 Na at 2.42 Å and 3 Pr at 2.42 Å. At a charge of 0, with two unpaired electrons and 70% of the atoms' spin on one C, it has 3 Na at 2.49 to 2.79 Å and 3 Pr at 2.49 to 2.68 Å, where O had 2 Na at 2.42 Å and 3 Pr at 2.42 Å. At a charge of +4, it has 2 O at 1.32 Å and 1 Na at 2.51 Å, where O had 2 Na at 2.42 Å and 3 Pr at 2.42 Å (of which 1 Na is now 3.64 Å away and 3 Pr are now 2.79 to 4.70 Å away), and lies 2.2 Å off the site, and 2 O atoms have moved 0.9 to 1.0 Å towards the defect's site.", "At a charge of +3, HSE06 leaves a force of 0.8 eV/Å, net of any in the perfect cell, on an atom of a localised state that misses being stable by 0.43 eV, so that state might gain up to some tenths of an eV by relaxing.", "No charge more positive than +4 was calculated, though it may reach one, so a level may be missing. Each charge's spin was chosen at a k-point that splits degenerate levels, and in PBEsol unless another came close there, so a higher one may be the true one. At a charge of +4 it has moved so far that it is really an interstitial beside a vacancy. Only the nearest neighbours are listed, so longer bonds may be left out.", "HSE06 often makes so wide a gap too narrow, by a few tenths of an eV or, in the widest, by over 2 eV, so levels may lie further from one edge or both than is given, and one just inside the true gap may be missed.", "The remaining notes are on the crystal's structure and ground state.", "Learned potentials relaxed some other structures of this formula and put them higher, and DFT didn't calculate them, so one may still be lower."], "on_the_method": {"known_error": "Only two deep acceptors' levels were checked, which were 0.06 and 0.13 eV deeper than measured."}}, "run_times": {"this_property": ["Our DFT code, r²SCAN single point (8 atoms, 75 k-points): 6 s on 4 vCPUs (Intel Xeon).", "Our DFT code, HSE06 single point with band energies (8 atoms, 75 k-points, bands at 2 k-points): 24 s on 16 vCPUs (AMD EPYC).", "Our DFT code, r²SCAN single point with band energies (8 atoms, 147 k-points, bands at 4 k-points): 8 s on 4 vCPUs (Intel Xeon).", "Our DFT code, r²SCAN DFPT Γ-point phonons, permittivity and Born charges with their ground state (8 atoms, 75 k-points, 144-point k-mesh for the field's response in a reduced basis, 384-point k-mesh for the sum of the electric susceptibility): 3.3 min on 4 vCPUs (AMD EPYC).", "pydefect, finite-size charge corrections, 41 runs: 2 to 4 s each on 4 vCPUs, summing to 97 s.", "Its runs, timed or not, include those on the perfect crystal, and the semilocal search for the defect's structures."]}}